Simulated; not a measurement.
{"material": "amorphous Al₀.₅Sm₀.₅O₁.₀₉N₀.₂₇ on Si", "family": "amorphous insulators on silicon, germanium and other cubic channels", "design": {"channel": "Si", "host": "Sm", "guest": "Al", "share": 0.5, "nitrogen": 0.2}, "what": "one periodic stack of amorphous Al₀.₅Sm₀.₅O₁.₀₉N₀.₂₇ and Si(001), with two interfaces", "formula": "Al26Sm26N18O67Si88", "method": "A stack is periodic, with two abrupt interfaces on Si(001), and has no native oxide, interlayer, hydrogen or fixed charge. The insulator has just enough extra anions to take the electrons of the faces' cut bonds. The insulator was melted and quenched between the faces by the learned potential PET-MAD, with every mass set to 25 u, under restraints that keep the channel whole, its back bonds free of anions, the anions apart and the film unpolarised. Then r²SCAN relaxed it for up to about eight steps at one k-point, with the channel's inner planes held, and lined up the two sides by the potentials at their atoms. The insulator's edges are medians over 6 cells of the glass alone, which PET-MAD quenched and r²SCAN relaxed. They are from PBE0 with 1/ε∞ of exact exchange, in one snapshot of PET-MAD's zero-point and 300 K vibrations. The channel's edges are HSE06's at r²SCAN's lattice, with the valence edge raised as spin–orbit coupling raises r²SCAN's. The code is our DFT code, but for the channel's lattice and spin–orbit shift and the glass's ε∞, which are VASP's.", "check_against_measurements": {"summary": "This method failed its check, against internal photoemission from one group on 12 channels and photoemission from seven groups on silicon. Between channels, a change in the insulator's conduction edge over the channel's valence edge was 0.68 eV off (root mean square), where 0.5 was allowed and predicting no change gives 0.70. A change of insulator was 0.69 eV off for electrons, against 0.64, and 0.87 for holes, against 0.92. Without silica, both were about twice as far off as predicting no change. Against internal photoemission, the conduction edges of insulators other than silica lay 0.5 eV too low on silicon, on average, and 0.5 eV too high on germanium. Barriers for holes were 0.7 eV too high on average, and Al₂O₃'s and HfO₂'s on silicon 0.9 to 2.3 eV too high. Nine of the alloy channels weren't compared, SiGe among them. The channel's gap, which the barrier for electrons subtracts, is unchecked, as are the density, the permittivity and the bonds.", "properties": {}}, "known_limit": "Where our DFT code holds a lanthanide's 4f shell in the core, it uses pslibrary's PAW files with an added f projector. That projector was set by agreement with VASP, so a repeat in VASP isn't wholly independent.", "caveats": ["The potential feels no long-range field, and it sets where the ions near the interface end up, and so the interface's dipole. Melting eight pairs again in r²SCAN moved their mean barriers by up to 0.7 eV, and the standard errors leave that out.", "A stack has a gap if r²SCAN gives it over 0.3 eV at its one k-point. The others are averaged in, and the mean is unsound if they are the majority.", "The learned potential treated Sm as Y. DFT has Sm with its 4f shell in the core, so the edges leave out any 4f levels.", "By our own rule, a cell is partly crystallised if its cations' strongest Bragg peak is over half a perfect crystal's. Glassy ones have 0.15 to 0.4 of it, and some lie between.", "The hybrid's gaps of these glasses can miss those of real films by about 2 eV either way. Silica's is 9.9 eV against a measured 8.9 (Afanas'ev and Stesmans, 2000)."], "against_photoemission": "This very pair wasn't compared. In the check's Al₂O₃ on Si, the insulator's conduction edge over the channel's valence edge is 1.37 eV below the median of 4 series of measurements (whose values span 0.6 eV), and the barrier for holes is 1.87 eV above the median of 6 series of measurements (whose values span 1.0 eV). In the check's Al₂Hf₂O₇ on Si, the insulator's conduction edge over the channel's valence edge is 0.76 eV below one group's measured value, and the barrier for holes is 1.77 eV above one group's measured value. In the check's AlLaO₃ on Si, the insulator's conduction edge over the channel's valence edge is within 0.1 eV of one group's measured value, and the barrier for holes is 0.36 eV above what follows from that group's gap of the insulator. Nitrogen moves the valence edge, and this design may miss by another amount.", "this_stack": {"electron_barrier_ev": 0.641, "hole_barrier_ev": 2.909, "r2scan_gap_at_one_k_point_ev": 1.14}, "mean_of_all_stacks": {"electron_barrier_ev": 1.303, "hole_barrier_ev": 2.246, "percent_with_a_gap": 70.0}, "partly_crystallised": false, "strongest_bragg_peak_of_the_cations": 0.172, "mean_atom_of_the_channel_faces": {"bonds_to_insulator_anions": 2.0, "bonds_to_insulator_cations": 0.125, "bonds_along_the_face": 0.0, "share_with_under_four_bonds": 0.0}, "largest_force_left_ev_angstrom": 0.37, "quench_ps": 13.8, "structure_from_learned_potential": {"lattice_angstrom": [[10.88, 0.0, 0.0], [0.0, 10.88, 0.0], [0.0, 0.0, 31.529]], "sites_fractional": [["Si", 0.0165, 0.0298, 0.4267], ["Si", 0.2314, 0.2246, 0.4304], ["Si", 0.9859, 0.4889, 0.4273], ["Si", 0.2804, 0.7816, 0.4311], ["Si", 0.4839, 0.9909, 0.4324], ["Si", 0.7796, 0.2749, 0.4358], ["Si", 0.504, 0.5359, 0.4388], ["Si", 0.7313, 0.7239, 0.4327], ["Si", 0.1317, 0.3767, 0.3887], ["Si", 0.3752, 0.124, 0.3871], ["Si", 0.1276, 0.88, 0.3882], ["Si", 0.3798, 0.6348, 0.388], ["Si", 0.6176, 0.3791, 0.397], ["Si", 0.8756, 0.1382, 0.3864], ["Si", 0.6289, 0.8779, 0.3917], ["Si", 0.8706, 0.6249, 0.3863], ["Si", 0.0047, 0.2564, 0.344], ["Si", 0.2512, 0.0011, 0.3439], ["Si", 0.0014, 0.7517, 0.3457], ["Si", 0.2539, 0.505, 0.3461], ["Si", 0.5035, 0.2538, 0.3477], ["Si", 0.7509, 0.0025, 0.3466], ["Si", 0.5061, 0.756, 0.3452], ["Si", 0.7432, 0.4946, 0.3466], ["Si", 0.125, 0.125, 0.3019], ["Si", 0.375, 0.375, 0.3019], ["Si", 0.125, 0.625, 0.3019], ["Si", 0.375, 0.875, 0.3019], ["Si", 0.625, 0.125, 0.3019], ["Si", 0.875, 0.375, 0.3019], ["Si", 0.625, 0.625, 0.3019], ["Si", 0.875, 0.875, 0.3019], ["Si", 0.0, 0.0, 0.2588], ["Si", 0.25, 0.25, 0.2588], ["Si", 0.0, 0.5, 0.2588], ["Si", 0.25, 0.75, 0.2588], ["Si", 0.5, 0.0, 0.2588], ["Si", 0.75, 0.25, 0.2588], ["Si", 0.5, 0.5, 0.2588], ["Si", 0.75, 0.75, 0.2588], ["Si", 0.125, 0.375, 0.2157], ["Si", 0.375, 0.125, 0.2157], ["Si", 0.125, 0.875, 0.2157], ["Si", 0.375, 0.625, 0.2157], ["Si", 0.625, 0.375, 0.2157], ["Si", 0.875, 0.125, 0.2157], ["Si", 0.625, 0.875, 0.2157], ["Si", 0.875, 0.625, 0.2157], ["Si", 0.0, 0.25, 0.1725], ["Si", 0.25, 0.0, 0.1725], ["Si", 0.0, 0.75, 0.1725], ["Si", 0.25, 0.5, 0.1725], ["Si", 0.5, 0.25, 0.1725], ["Si", 0.75, 0.0, 0.1725], ["Si", 0.5, 0.75, 0.1725], ["Si", 0.75, 0.5, 0.1725], ["Si", 0.125, 0.125, 0.1294], ["Si", 0.375, 0.375, 0.1294], ["Si", 0.125, 0.625, 0.1294], ["Si", 0.375, 0.875, 0.1294], ["Si", 0.625, 0.125, 0.1294], ["Si", 0.875, 0.375, 0.1294], ["Si", 0.625, 0.625, 0.1294], ["Si", 0.875, 0.875, 0.1294], ["Si", 0.9971, 0.006, 0.0836], ["Si", 0.2398, 0.2574, 0.0866], ["Si", 0.0005, 0.5021, 0.0837], ["Si", 0.25, 0.7543, 0.0836], ["Si", 0.5002, 0.996, 0.0849], ["Si", 0.7541, 0.2473, 0.0856], ["Si", 0.4964, 0.5022, 0.0888], ["Si", 0.7536, 0.7493, 0.0855], ["Si", 0.1248, 0.3828, 0.0377], ["Si", 0.3587, 0.1217, 0.048], ["Si", 0.1251, 0.8848, 0.0395], ["Si", 0.3837, 0.6272, 0.0429], ["Si", 0.6152, 0.3687, 0.0491], ["Si", 0.8801, 0.1391, 0.0362], ["Si", 0.6328, 0.8731, 0.0407], ["Si", 0.8768, 0.6266, 0.0394], ["Si", 0.0162, 0.255, 0.9867], ["Si", 0.2193, 0.0459, 0.9965], ["Si", 0.9901, 0.7735, 0.9946], ["Si", 0.2897, 0.4796, 0.9991], ["Si", 0.4742, 0.252, 0.0085], ["Si", 0.7791, 0.9813, 0.9982], ["Si", 0.5334, 0.7208, 0.998], ["Si", 0.7218, 0.5037, 0.0064], ["Sm", 0.28, 0.5732, 0.5282], ["Sm", 0.4975, 0.6884, 0.7191], ["Al", 0.864, 0.7463, 0.8664], ["O", 0.5858, 0.3119, 0.6497], ["Al", 0.1752, 0.6864, 0.6953], ["N", 0.3527, 0.1683, 0.6813], ["O", 0.7745, 0.5002, 0.6912], ["O", 0.9076, 0.9048, 0.8744], ["O", 0.5742, 0.6569, 0.8823], ["O", 0.7847, 0.4016, 0.976], ["N", 0.6346, 0.9337, 0.8717], ["O", 0.678, 0.5043, 0.6062], ["Sm", 0.3109, 0.4235, 0.7371], ["Al", 0.7254, 0.4031, 0.6479], ["Al", 0.4961, 0.8967, 0.6519], ["Al", 0.6873, 0.6319, 0.9239], ["Sm", 0.376, 0.658, 0.9055], ["O", 0.1586, 0.7444, 0.5525], ["O", 0.624, 0.6262, 0.4474], ["O", 0.7889, 0.7536, 0.9166], ["Sm", 0.6469, 0.3476, 0.7438], ["N", 0.9853, 0.3176, 0.9328], ["Sm", 0.965, 0.0539, 0.8296], ["N", 0.1072, 0.2953, 0.6256], ["Sm", 0.4392, 0.2964, 0.9213], ["O", 0.4779, 0.1373, 0.878], ["Sm", 0.6313, 0.4583, 0.8512], ["O", 0.4268, 0.5181, 0.4817], ["Al", 0.1971, 0.2283, 0.6685], ["O", 0.9028, 0.0891, 0.5978], ["O", 0.0186, 0.01, 0.7663], ["N", 0.7485, 0.7193, 0.8241], ["Sm", 0.3653, 0.1943, 0.8254], ["O", 0.7575, 0.2136, 0.4838], ["Al", 0.8154, 0.3645, 0.9241], ["Sm", 0.8325, 0.7132, 0.694], ["O", 0.539, 0.0647, 0.4724], ["O", 0.9356, 0.9632, 0.4639], ["O", 0.3818, 0.8859, 0.4468], ["O", 0.8897, 0.8645, 0.5482], ["O", 0.2951, 0.3846, 0.8032], ["O", 0.2927, 0.1091, 0.541], ["O", 0.0517, 0.7373, 0.9471], ["Al", 0.53, 0.1641, 0.6726], ["O", 0.5706, 0.2805, 0.8091], ["O", 0.8905, 0.8844, 0.984], ["O", 0.1534, 0.3294, 0.7111], ["O", 0.0366, 0.616, 0.6718], ["O", 0.767, 0.985, 0.7852], ["Al", 0.1616, 0.135, 0.5074], ["O", 0.7774, 0.5127, 0.8997], ["N", 0.1372, 0.8513, 0.7071], ["O", 0.0993, 0.0792, 0.8789], ["O", 0.0762, 0.8741, 0.62], ["Al", 0.6248, 0.1415, 0.5107], ["Sm", 0.5596, 0.9788, 0.7585], ["O", 0.0614, 0.255, 0.5328], ["N", 0.2125, 0.5726, 0.8681], ["O", 0.8746, 0.9286, 0.6811], ["O", 0.8028, 0.7555, 0.4766], ["O", 0.0908, 0.4973, 0.563], ["N", 0.9317, 0.7385, 0.7646], ["O", 0.4763, 0.7833, 0.9547], ["O", 0.7638, 0.463, 0.7963], ["N", 0.2532, 0.2866, 0.8864], ["Sm", 0.6641, 0.1437, 0.8511], ["O", 0.7065, 0.049, 0.5457], ["N", 0.3284, 0.8542, 0.8786], ["O", 0.1819, 0.8219, 0.7993], ["O", 0.8666, 0.2907, 0.7401], ["Sm", 0.9006, 0.0691, 0.526], ["Sm", 0.0358, 0.8018, 0.4955], ["Sm", 0.4963, 0.4042, 0.5871], ["Sm", 0.0106, 0.6844, 0.5971], ["O", 0.2909, 0.2608, 0.4767], ["O", 0.4812, 0.7952, 0.8037], ["Al", 0.8703, 0.6007, 0.801], ["Sm", 0.0758, 0.5446, 0.918], ["Sm", 0.9448, 0.4471, 0.52], ["O", 0.4439, 0.899, 0.7065], ["N", 0.3879, 0.3661, 0.9852], ["N", 0.5621, 0.7312, 0.6508], ["N", 0.1244, 0.1473, 0.9694], ["Al", 0.0627, 0.8528, 0.7595], ["O", 0.8705, 0.2276, 0.8261], ["O", 0.4137, 0.597, 0.5824], ["O", 0.22, 0.6003, 0.742], ["O", 0.0945, 0.9911, 0.5247], ["O", 0.5116, 0.1613, 0.9678], ["O", 0.8835, 0.3856, 0.4494], ["O", 0.0358, 0.5504, 0.4717], ["Al", 0.7856, 0.7481, 0.5318], ["O", 0.8799, 0.6197, 0.544], ["O", 0.2864, 0.9775, 0.9558], ["Al", 0.7848, 0.8206, 0.7793], ["Sm", 0.1356, 0.6195, 0.8062], ["O", 0.5827, 0.0281, 0.641], ["Al", 0.0365, 0.9363, 0.6688], ["O", 0.6895, 0.2963, 0.8947], ["Al", 0.2872, 0.4278, 0.858], ["O", 0.3187, 0.6555, 0.6697], ["O", 0.7244, 0.0088, 0.95], ["Al", 0.9734, 0.1959, 0.6298], ["N", 0.631, 0.6067, 0.9773], ["Al", 0.3693, 0.2468, 0.5258], ["Al", 0.7639, 0.914, 0.9078], ["O", 0.2202, 0.7247, 0.4736], ["Al", 0.3357, 0.876, 0.8198], ["O", 0.9891, 0.4807, 0.785], ["Al", 0.1544, 0.3467, 0.5739], ["O", 0.5023, 0.4898, 0.7335], ["Sm", 0.2198, 0.9271, 0.5754], ["N", 0.3659, 0.0219, 0.7876], ["N", 0.1196, 0.128, 0.4498], ["O", 0.6779, 0.7906, 0.7371], ["Sm", 0.9822, 0.4182, 0.6919], ["O", 0.6605, 0.763, 0.5651], ["O", 0.5301, 0.2549, 0.5346], ["Sm", 0.7588, 0.946, 0.6039], ["N", 0.3132, 0.3724, 0.5585], ["Sm", 0.475, 0.9741, 0.9239], ["Sm", 0.277, 0.0101, 0.7231], ["Sm", 0.8402, 0.0891, 0.726], ["Al", 0.599, 0.7847, 0.8449], ["Al", 0.6728, 0.6691, 0.6104], ["O", 0.8213, 0.7276, 0.6263], ["O", 0.3754, 0.8589, 0.6158], ["O", 0.859, 0.3052, 0.6477], ["Al", 0.8906, 0.3524, 0.7911], ["N", 0.6309, 0.146, 0.7216], ["O", 0.9676, 0.6338, 0.8512], ["O", 0.4429, 0.4561, 0.8765], ["Sm", 0.1538, 0.906, 0.9103], ["Al", 0.1227, 0.2125, 0.9124], ["O", 0.2484, 0.5532, 0.9549], ["O", 0.0592, 0.1032, 0.6735], ["Al", 0.4055, 0.6979, 0.6247]]}, "structure_after_r2scan": {"lattice_angstrom": [[10.88, 0.0, 0.0], [0.0, 10.88, 0.0], [0.0, 0.0, 31.529]], "sites_fractional": [["Si", 0.0158, 0.0206, 0.424], ["Si", 0.2275, 0.2187, 0.4289], ["Si", 0.9852, 0.4847, 0.4256], ["Si", 0.2861, 0.7749, 0.4283], ["Si", 0.484, 0.9858, 0.4308], ["Si", 0.7797, 0.2672, 0.4333], ["Si", 0.5081, 0.5248, 0.4353], ["Si", 0.7296, 0.7172, 0.4311], ["Si", 0.1332, 0.3753, 0.3883], ["Si", 0.375, 0.1212, 0.3868], ["Si", 0.1303, 0.8736, 0.3871], ["Si", 0.3841, 0.6294, 0.3861], ["Si", 0.6196, 0.3722, 0.3953], ["Si", 0.8763, 0.1319, 0.3848], ["Si", 0.6302, 0.8745, 0.3913], ["Si", 0.871, 0.6224, 0.3853], ["Si", 0.0043, 0.2557, 0.3437], ["Si", 0.2507, 0.9996, 0.3434], ["Si", 0.001, 0.7499, 0.3448], ["Si", 0.2537, 0.5039, 0.3451], ["Si", 0.5018, 0.251, 0.3466], ["Si", 0.7494, 0.0, 0.3455], ["Si", 0.507, 0.7551, 0.3443], ["Si", 0.7431, 0.4921, 0.3458], ["Si", 0.125, 0.125, 0.3019], ["Si", 0.375, 0.375, 0.3019], ["Si", 0.125, 0.625, 0.3019], ["Si", 0.375, 0.875, 0.3019], ["Si", 0.625, 0.125, 0.3019], ["Si", 0.875, 0.375, 0.3019], ["Si", 0.625, 0.625, 0.3019], ["Si", 0.875, 0.875, 0.3019], ["Si", 0.0, 0.0, 0.2588], ["Si", 0.25, 0.25, 0.2588], ["Si", 0.0, 0.5, 0.2588], ["Si", 0.25, 0.75, 0.2588], ["Si", 0.5, 0.0, 0.2588], ["Si", 0.75, 0.25, 0.2588], ["Si", 0.5, 0.5, 0.2588], ["Si", 0.75, 0.75, 0.2588], ["Si", 0.125, 0.375, 0.2157], ["Si", 0.375, 0.125, 0.2157], ["Si", 0.125, 0.875, 0.2157], ["Si", 0.375, 0.625, 0.2157], ["Si", 0.625, 0.375, 0.2157], ["Si", 0.875, 0.125, 0.2157], ["Si", 0.625, 0.875, 0.2157], ["Si", 0.875, 0.625, 0.2157], ["Si", 0.0, 0.25, 0.1725], ["Si", 0.25, 0.0, 0.1725], ["Si", 0.0, 0.75, 0.1725], ["Si", 0.25, 0.5, 0.1725], ["Si", 0.5, 0.25, 0.1725], ["Si", 0.75, 0.0, 0.1725], ["Si", 0.5, 0.75, 0.1725], ["Si", 0.75, 0.5, 0.1725], ["Si", 0.125, 0.125, 0.1294], ["Si", 0.375, 0.375, 0.1294], ["Si", 0.125, 0.625, 0.1294], ["Si", 0.375, 0.875, 0.1294], ["Si", 0.625, 0.125, 0.1294], ["Si", 0.875, 0.375, 0.1294], ["Si", 0.625, 0.625, 0.1294], ["Si", 0.875, 0.875, 0.1294], ["Si", 0.9974, 0.0043, 0.0841], ["Si", 0.2394, 0.258, 0.0874], ["Si", 0.0012, 0.5006, 0.0844], ["Si", 0.2504, 0.7539, 0.0847], ["Si", 0.5008, 0.9948, 0.0861], ["Si", 0.7547, 0.2466, 0.0871], ["Si", 0.496, 0.5024, 0.0901], ["Si", 0.7543, 0.7483, 0.0861], ["Si", 0.1237, 0.3812, 0.0378], ["Si", 0.3582, 0.1193, 0.0506], ["Si", 0.1256, 0.8811, 0.0404], ["Si", 0.3824, 0.6267, 0.0447], ["Si", 0.6153, 0.3678, 0.0521], ["Si", 0.8768, 0.1359, 0.0376], ["Si", 0.631, 0.8709, 0.0418], ["Si", 0.8758, 0.6228, 0.0407], ["Si", 0.0127, 0.2469, 0.9898], ["Si", 0.2212, 0.0428, 0.9997], ["Si", 0.9886, 0.7682, 0.997], ["Si", 0.2919, 0.4789, 0.0015], ["Si", 0.4759, 0.251, 0.013], ["Si", 0.7795, 0.9763, 0.0003], ["Si", 0.5335, 0.7164, 0.0005], ["Si", 0.7213, 0.4993, 0.0089], ["Sm", 0.2805, 0.5539, 0.5237], ["Sm", 0.4798, 0.6677, 0.7188], ["Al", 0.8735, 0.738, 0.8697], ["O", 0.5957, 0.2929, 0.6503], ["Al", 0.1835, 0.6648, 0.6929], ["N", 0.3637, 0.1606, 0.6821], ["O", 0.7829, 0.4761, 0.6892], ["O", 0.9192, 0.8992, 0.8782], ["O", 0.584, 0.6582, 0.8864], ["O", 0.7777, 0.3936, 0.9786], ["N", 0.6424, 0.9312, 0.8723], ["O", 0.6869, 0.4859, 0.6058], ["Sm", 0.3251, 0.3763, 0.7414], ["Al", 0.7344, 0.381, 0.6458], ["Al", 0.4999, 0.8797, 0.6523], ["Al", 0.6955, 0.6296, 0.9274], ["Sm", 0.3789, 0.6603, 0.9058], ["O", 0.1615, 0.7238, 0.5481], ["O", 0.6224, 0.6204, 0.446], ["O", 0.7942, 0.7524, 0.9189], ["Sm", 0.663, 0.3399, 0.741], ["N", 0.9802, 0.3069, 0.9365], ["Sm", 0.9679, 0.0444, 0.8277], ["N", 0.1122, 0.2824, 0.6265], ["Sm", 0.4579, 0.309, 0.9247], ["O", 0.473, 0.1394, 0.8814], ["Sm", 0.6444, 0.4673, 0.8489], ["O", 0.4332, 0.4956, 0.4779], ["Al", 0.2064, 0.2078, 0.6669], ["O", 0.9155, 0.0675, 0.5961], ["O", 0.0409, 0.9995, 0.7643], ["N", 0.7577, 0.7109, 0.8269], ["Sm", 0.3077, 0.1501, 0.8419], ["O", 0.7586, 0.2116, 0.4826], ["Al", 0.8154, 0.3615, 0.9272], ["Sm", 0.833, 0.6904, 0.6946], ["O", 0.54, 0.0586, 0.471], ["O", 0.9318, 0.9503, 0.4595], ["O", 0.3821, 0.8816, 0.446], ["O", 0.8948, 0.8417, 0.5466], ["O", 0.2908, 0.3458, 0.8095], ["O", 0.2975, 0.0935, 0.538], ["O", 0.0492, 0.7268, 0.9504], ["Al", 0.5383, 0.1475, 0.6729], ["O", 0.5967, 0.2959, 0.8075], ["O", 0.8922, 0.882, 0.9855], ["O", 0.1594, 0.2909, 0.7133], ["O", 0.0438, 0.5972, 0.6714], ["O", 0.7851, 0.9714, 0.7851], ["Al", 0.1671, 0.121, 0.5042], ["O", 0.7904, 0.5127, 0.9041], ["N", 0.1426, 0.8279, 0.7056], ["O", 0.1175, 0.0898, 0.877], ["O", 0.0841, 0.853, 0.6177], ["Al", 0.6279, 0.1324, 0.5091], ["Sm", 0.5647, 0.9646, 0.7594], ["O", 0.063, 0.2326, 0.5333], ["N", 0.2195, 0.5639, 0.8678], ["O", 0.8848, 0.9092, 0.6787], ["O", 0.8007, 0.745, 0.4755], ["O", 0.0855, 0.4751, 0.5617], ["N", 0.9405, 0.7284, 0.7663], ["O", 0.4752, 0.7815, 0.9581], ["O", 0.7834, 0.4641, 0.7939], ["N", 0.2511, 0.3009, 0.8978], ["Sm", 0.6617, 0.1482, 0.8496], ["O", 0.7083, 0.0385, 0.5439], ["N", 0.319, 0.8603, 0.8791], ["O", 0.1961, 0.8132, 0.7954], ["O", 0.8837, 0.2778, 0.7409], ["Sm", 0.9061, 0.0559, 0.5226], ["Sm", 0.035, 0.7808, 0.4886], ["Sm", 0.4965, 0.3862, 0.5881], ["Sm", 0.0125, 0.664, 0.5942], ["O", 0.2847, 0.2485, 0.4765], ["O", 0.4839, 0.7784, 0.8094], ["Al", 0.887, 0.5943, 0.8026], ["Sm", 0.0811, 0.5272, 0.9192], ["Sm", 0.9326, 0.4217, 0.5185], ["O", 0.443, 0.8873, 0.7061], ["N", 0.3913, 0.3653, 0.9902], ["N", 0.5659, 0.7137, 0.6502], ["N", 0.1202, 0.1377, 0.9721], ["Al", 0.0701, 0.8382, 0.7578], ["O", 0.8798, 0.2259, 0.8274], ["O", 0.4206, 0.5826, 0.5793], ["O", 0.248, 0.5762, 0.7382], ["O", 0.1018, 0.9727, 0.5183], ["O", 0.5226, 0.1636, 0.9726], ["O", 0.8833, 0.3784, 0.4452], ["O", 0.0312, 0.5416, 0.4714], ["Al", 0.7845, 0.7301, 0.5303], ["O", 0.8675, 0.5962, 0.5433], ["O", 0.2949, 0.981, 0.9593], ["Al", 0.7921, 0.8068, 0.7804], ["Sm", 0.1533, 0.6087, 0.804], ["O", 0.5875, 0.0109, 0.6422], ["Al", 0.0461, 0.9132, 0.6663], ["O", 0.6899, 0.2994, 0.8965], ["Al", 0.295, 0.4189, 0.8601], ["O", 0.3198, 0.6407, 0.6637], ["O", 0.7238, 0.0026, 0.9516], ["Al", 0.9846, 0.1738, 0.6278], ["N", 0.6315, 0.6033, 0.9798], ["Al", 0.3716, 0.2324, 0.5241], ["Al", 0.771, 0.9111, 0.9089], ["O", 0.2281, 0.7083, 0.4693], ["Al", 0.3416, 0.8651, 0.8208], ["O", 0.0061, 0.4704, 0.7863], ["Al", 0.1535, 0.3285, 0.573], ["O", 0.5066, 0.4709, 0.7317], ["Sm", 0.228, 0.9086, 0.5711], ["N", 0.3732, 0.0119, 0.7901], ["N", 0.1153, 0.1216, 0.4474], ["O", 0.6813, 0.7751, 0.7397], ["Sm", 0.9973, 0.396, 0.6892], ["O", 0.6616, 0.7469, 0.5645], ["O", 0.5321, 0.2426, 0.5336], ["Sm", 0.7631, 0.9266, 0.6034], ["N", 0.3118, 0.3532, 0.5581], ["Sm", 0.4921, 0.9805, 0.9319], ["Sm", 0.2716, 0.0018, 0.726], ["Sm", 0.8493, 0.0752, 0.7225], ["Al", 0.6091, 0.7801, 0.8478], ["Al", 0.676, 0.6506, 0.6092], ["O", 0.8218, 0.7111, 0.6256], ["O", 0.3861, 0.845, 0.614], ["O", 0.8636, 0.276, 0.6468], ["Al", 0.9038, 0.3462, 0.7908], ["N", 0.6399, 0.1306, 0.7217], ["O", 0.9766, 0.6272, 0.8526], ["O", 0.4492, 0.4592, 0.8738], ["Sm", 0.1485, 0.9063, 0.9161], ["Al", 0.1216, 0.2139, 0.9175], ["O", 0.2569, 0.5535, 0.9569], ["O", 0.0751, 0.0795, 0.6699], ["Al", 0.413, 0.6844, 0.6211]]}, "definitions": "The barrier for holes is the channel's valence edge less the insulator's, and that for electrons is the insulator's conduction edge less the channel's. By our own rule, the glass's valence edge passes over one filled level for every 20 anions, which in oxides usually puts it 0.2 to 0.7 eV under the highest, and with nitrogen can put it further. Its conduction edge passes over up to as many empty levels that are spread over fewer than ten atoms.", "run_times": ["r²SCAN and HSE06 on the channel's crystal in our DFT code (8 atoms): 26 s on 16 vCPUs (Intel Xeon).", "melt, quench and vibrations of the glass with PET-MAD, 6 runs (109 atoms): 2,143 to 3,160 s each on 4 vCPUs (AMD EPYC).", "r²SCAN relaxation of the glass in our DFT code, 6 runs (109 atoms): 194 to 460 s each on 16 vCPUs (AMD EPYC, Intel Xeon).", "levels of the glass in our DFT code, once with HSE06 and twice with dielectric-dependent PBE0, 6 runs (109 atoms): 229 to 489 s each on 16 vCPUs (AMD EPYC, Intel Xeon).", "melt and quench of the insulator on the channel with PET-MAD, 10 runs (225 atoms): 534 to 1,779 s each on 16 vCPUs (AMD EPYC, Intel Xeon).", "r²SCAN relaxation of the stack in our DFT code, 10 runs (225 atoms): 132 to 338 s each on 16 vCPUs (AMD EPYC, Intel Xeon)."]}